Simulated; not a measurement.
{"formula": "CeGdCu2O2Te2", "space_group": "P4mm", "property": "Mössbauer parameters", "of": {"nucleus": "155Gd"}, "method": {"name": "r²SCAN", "program": "dft", "known_error": "In our tests its isomer shifts missed 17 measured ones by 0.02 mm/s on average, of a range of 0.7."}, "notes": ["The parameters are for atoms at rest. Velocities are for the γ ray of 86.5 keV. The coupling is eQVzz, for the ground level's tabulated quadrupole moment Q of +1270 mb (Stone, IAEA, INDC(NDS)-0833, 2021).", "The isomer shift is against a source in SmPd₃, from the density at the nucleus by a straight line that is fitted to the measured shifts of 17 sites. Thirteen of those sites are in closely related silicides, and none is in an oxide. In our tests on three metals, Vzz was 0.4 to 1.6 times the measured one.", "Spin–orbit coupling is left out, which can move the gradients at and beside Ce, Gd and Te. In our tests it moved some heavy elements' by next to nothing, and Bi's in Bi₂Se₃ by over half.", "The gradients are those of the magnetic state, whose order, uneven filling of the orbitals or slight distortion can give a site a gradient or an asymmetry that the structure's symmetry forbids.", "The remaining notes are on the crystal's structure and ground state.", "r²SCAN leaves the 4f electron of trivalent Ce at the Fermi level, which can make an insulator a metal. A partly filled 4f shell has several states in r²SCAN, and a calculation can end in one that is up to 0.1 eV per atom above the lowest.", "Beside the open 4f shell of trivalent Ce, Eu or Yb, the gap in r²SCAN usually opens at the 4f levels, and was 4 to 8 times too narrow in our tests on five oxides.", "r²SCAN can choose the wrong magnetic order, or give one to a crystal that really has none."], "caution": "The crystal's structure or ground state is in some doubt; see the notes after the results.", "structure": {"cell": {"a": 4.078, "c": 9.375}, "sites": [["Ce", "1a", 0, 0, 0], ["Gd", "1b", 0.5, 0.5, 0.2427], ["Cu", "2c", 0.5, 0, 0.6217], ["O", "2c", 0.5, 0, 0.1279], ["Te", "1a", 0, 0, 0.4414], ["Te", "1b", 0.5, 0.5, 0.8006]], "relaxed_in": "r²SCAN", "starting_structure": "a calculated one from the Open Quantum Materials Database"}, "values": {"sites": {"Gd": {"isomer_shift_mm_per_s": 0.57, "quadrupole_coupling_mm_per_s": 8.08, "Vzz_1e21_V_per_m2": 18.3, "asymmetry": 0.07, "Vzz_axis": "along c"}}}, "ground_state": {"method": "r²SCAN", "program": "dft", "energy_above_hull_meV_per_atom": 29, "magnetic_order": "antiferromagnetic"}, "notes_on_the_results": {"notes": ["No hyperfine field is given, since in our tests at Eu and Gd its contact part was 3 to 8 times the whole measured field.", "The remaining notes are on the crystal's structure and ground state.", "In its magnetic order, a distortion shifts atoms by up to 0.02 Å, which is averaged out in the structure that is given."]}, "run_times": {"this_property": ["r²SCAN single point with electric field gradients (16 atoms, 126 k-points, spin-polarised): 16 min on 16 vCPUs (Intel Xeon)."]}}